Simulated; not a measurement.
{"formula": "Ce6Ni6P17", "space_group": "I-43m", "property": "Bader charges", "method": {"name": "r²SCAN, with Bader's analysis of the density", "program": "our DFT code", "known_error": "In our tests on over 100 crystals, our DFT code's and VASP's mean charges of an element differed by 0.01 e in the median, and by about 0.3 e at most, in perchlorates, where our DFT code's match a calculation with all the electrons."}, "notes": ["Sites are numbered by element in the order of the structure's list, and are given only where an element's atoms differ by 0.05 e or more.", "A Bader charge is not an oxidation state: in a salt it's usually smaller, and in an alloy it also counts how the atoms share the space.", "Our own script averages the atoms' charges, and gives any maximum of the density on a bond between two like atoms of a non-metal or metalloid to those atoms.", "Electrons between the atoms, as in an electride, count as an atom's unless the density has a maximum there.", "The remaining notes are on the crystal's structure and ground state.", "r²SCAN leaves the 4f electron of trivalent Ce at the Fermi level, which can make an insulator a metal. A partly filled 4f shell has several states in r²SCAN, and a calculation can end in one that is up to 0.1 eV per atom above the lowest.", "r²SCAN can give a metal moments that are too large, or that the real one lacks, and can choose the wrong order."], "caution": "The crystal's structure or ground state is in some doubt; see the notes after the results.", "values": {"mean_charges_e": {"Ce": 1.66, "Ni": -0.07, "P": -0.56}, "charges_of_unlike_sites_e": {"P1": -1.62, "P2": -0.43, "P3": -0.52}, "mean_basin_volumes_Å3": {"Ce": 20.4, "Ni": 13.3, "P": 18.4}}, "structure": {"cell": {"a": 10.101}, "sites": [["Ce", "12e", 0.2896, 0, 0], ["Ni", "12d", 0.25, 0.5, 0], ["P", "2a", 0, 0, 0], ["P", "8c", 0.213, 0.213, 0.213], ["P", "24g", 0.2001, 0.2001, 0.4323]], "relaxed_in": "r²SCAN", "starting_structure": "a calculated one from the Materials Project"}, "ground_state": {"method": "r²SCAN", "program": "our DFT code", "energy_above_hull_meV_per_atom": 3, "magnetic_order": "ferrimagnetic", "kind_of_order_is_decided_in_this_method": false}, "notes_on_the_results": {"notes": ["The remaining notes are on the crystal's structure and ground state.", "The magnetic order is undecided, since the lowest states are too close to rank with confidence."]}, "run_times": {"this_property": ["Our DFT code, r²SCAN single point with Bader charges (29 atoms, 192 k-points, spin-polarised): 24 min on 16 vCPUs (Intel Xeon)."]}}